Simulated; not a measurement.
{"formula": "C30H28N4", "space_group": "P-1", "property": "relaxed structure and formation energy", "method": {"name": "r²SCAN+rVV10", "program": "dft", "known_error": "On molecular and organic crystals with hydrogen in our tests, none with a Hubbard U, it put 14 formation energies 0.1 eV per atom below their measured enthalpies, and made volumes 5% too small, on average. Its competing phases and elements may have used any of our builds. Put on one zero, their energies agreed within 0.13 meV per atom in nine of ten, but about one magnetic run in fifty ended in another state."}, "notes": ["The hull is built from a list of measured and predicted phases of these elements, in the same method. Most of those were relaxed by a learned potential and then loosely by DFT, which in a few left the potential's cell as it was.", "The formation energy leaves out zero-point energy, which matters with so much hydrogen.", "The cohesive energy is relative to free atoms, and not to free molecules.", "An organic compound can lie far above the hull and still keep, since its bonds change only over high barriers.", "The groups are judged by their atoms' distances, and leave out bonds to metals.", "A label such as C1 counts that element's sites, in the structure's order.", "The formation energy is relative to graphite, H₂ molecules and N₂ molecules.", "Our list of phases has no other structure of this formula, so none was compared.", "In a crystal of molecules, the gap in r²SCAN+rVV10 was typically 35 to 45% narrower than by G₀W₀ in our tests."], "structure": {"cell": {"a": 5.525, "b": 7.031, "c": 15.85, "alpha": 93.71, "beta": 98.22, "gamma": 111.69}, "sites": [["C", "2i", 0.0194, 0.0205, 0.1369], ["C", "2i", 0.0308, 0.545, 0.2293], ["C", "2i", 0.0517, 0.1587, 0.8151], ["C", "2i", 0.0832, 0.7084, 0.181], ["C", "2i", 0.1454, 0.3457, 0.0433], ["C", "2i", 0.1564, 0.4893, 0.7169], ["C", "2i", 0.1699, 0.9339, 0.9172], ["C", "2i", 0.2001, 0.6608, 0.6657], ["C", "2i", 0.2447, 0.1968, 0.7628], ["C", "2i", 0.2845, 0.1491, 0.1419], ["C", "2i", 0.2952, 0.3586, 0.7139], ["C", "2i", 0.2799, 0.7976, 0.4741], ["C", "2i", 0.3164, 0.9743, 0.42], ["C", "2i", 0.3491, 0.3141, 0.0947], ["C", "2i", 0.3935, 0.8799, 0.569], ["H", "2i", 0.0699, 0.7464, 0.6711], ["H", "2i", 0.0697, 0.6994, 0.4671], ["H", "2i", 0.1358, 0.4422, 0.2254], ["H", "2i", 0.1885, 0.4754, 0.0062], ["H", "2i", 0.226, 0.7322, 0.1384], ["H", "2i", 0.2036, 0.0648, 0.4387], ["H", "2i", 0.2397, 0.914, 0.3521], ["H", "2i", 0.279, 0.9667, 0.5916], ["H", "2i", 0.3495, 0.0939, 0.7585], ["H", "2i", 0.3786, 0.0337, 0.9257], ["H", "2i", 0.3795, 0.6988, 0.4528], ["H", "2i", 0.4374, 0.1212, 0.1839], ["H", "2i", 0.4396, 0.385, 0.6718], ["H", "2i", 0.4466, 0.5833, 0.9019], ["N", "2i", 0.1101, 0.7758, 0.9631], ["N", "2i", 0.3737, 0.709, 0.6176]], "relaxed_in": "r²SCAN+rVV10", "before_relaxation": {"source": "a measured one from the Crystallography Open Database", "space_group": "P-1", "cell": {"a": 5.599, "b": 7.107, "c": 16.1, "alpha": 92.65, "beta": 98.58, "gamma": 112.05}, "sites": [["C", "2i", 0.0195, 0.0195, 0.137], ["C", "2i", 0.0265, 0.544, 0.2301], ["C", "2i", 0.0515, 0.1601, 0.8144], ["C", "2i", 0.0783, 0.7067, 0.1815], ["C", "2i", 0.1445, 0.3438, 0.044], ["C", "2i", 0.1557, 0.4897, 0.7164], ["C", "2i", 0.1682, 0.9362, 0.917], ["C", "2i", 0.1996, 0.6603, 0.6642], ["C", "2i", 0.2395, 0.1977, 0.7622], ["C", "2i", 0.2811, 0.1489, 0.1425], ["C", "2i", 0.2903, 0.3588, 0.7134], ["C", "2i", 0.2907, 0.7967, 0.4742], ["C", "2i", 0.3263, 0.9716, 0.4191], ["C", "2i", 0.3444, 0.3135, 0.0953], ["C", "2i", 0.3896, 0.8779, 0.5672], ["H", "2i", 0.0948, 0.7386, 0.666], ["H", "2i", 0.1029, 0.7062, 0.4657], ["H", "2i", 0.1164, 0.4548, 0.2267], ["H", "2i", 0.189, 0.457, 0.0119], ["H", "2i", 0.203, 0.7276, 0.1452], ["H", "2i", 0.2146, 0.0445, 0.4325], ["H", "2i", 0.2685, 0.9147, 0.3588], ["H", "2i", 0.2793, 0.9486, 0.586], ["H", "2i", 0.3335, 0.1112, 0.7601], ["H", "2i", 0.3473, 0.0234, 0.9213], ["H", "2i", 0.3879, 0.7149, 0.4568], ["H", "2i", 0.4151, 0.1246, 0.1783], ["H", "2i", 0.4168, 0.3809, 0.6777], ["H", "2i", 0.4783, 0.5966, 0.9018], ["N", "2i", 0.1096, 0.7778, 0.963], ["N", "2i", 0.3703, 0.7075, 0.617]]}}, "values": {"formation_energy_eV_per_atom": -0.003, "energy_above_hull_meV_per_atom": 174, "cohesive_energy_eV_per_atom": 5.1, "band_gap_eV": 3.19, "gap_is_direct": false, "least_direct_gap_eV": 3.3, "density_g_per_cm3": 1.31, "volume_Å3_per_atom": 9.06, "magnetic_order": "none", "covalent_groups_of_non_metals_per_formula_unit": {"C30H28N4": 1}, "dimensions_of_bonding": 0, "is_polar": false, "nearest_neighbours_Å": {"C–H": 1.08, "C–N": 1.27, "C–C": 1.38}, "neighbours": {"C1, C3 and C6": "3 C at 1.40 to 1.47 Å", "C2, C4, C9, C10, C11 and C14": "1 H at 1.08 to 1.09 Å and 2 C at 1.38 to 1.40 Å (C–C–C 118 to 121°)", "C5, C7 and C8": "1 H at 1.09 to 1.10 Å, 1 N at 1.27 to 1.34 Å and 1 C at 1.39 to 1.46 Å (N–C–C 123 to 124°)", "C12 and C13": "2 H at 1.09 to 1.10 Å (107° apart) and 2 C at 1.52 to 1.53 Å (C–C–C 111 to 112°)", "C15": "1 H at 1.11 Å, 1 N at 1.45 Å and 2 C at 1.53 Å", "H1, H2, H3, H4, H5, H6, H7, H8, H9, H10, H11, H12, H13 and H14": "1 C at 1.08 to 1.11 Å", "N1": "2 C at 1.33 and 1.34 Å (118° apart)", "N2": "2 C at 1.27 and 1.45 Å (118° apart)"}, "lowest_mixture_of_other_formulas": [{"formula": "C", "share_of_atoms": 0.419}, {"formula": "CH4", "space_group": "I-43m", "share_of_atoms": 0.323, "formation_energy_eV_per_atom": -0.258, "structure_is_from": "the Materials Project"}, {"formula": "NH3", "space_group": "P2_13", "share_of_atoms": 0.258, "formation_energy_eV_per_atom": -0.365, "structure_is_from": "the Materials Project"}], "energy_above_that_mixture_meV_per_atom": 174}, "measured": ["Measured at 100 K: a = 5.599 Å, b = 7.107 Å, c = 16.100 Å, α = 92.65°, β = 98.58° and γ = 112.05° (Chemical communications (Cambridge, England), 2015; COD 7117575). The relaxed volume is 3.8% smaller. In the measured cell, the relaxed fractional coordinates put every atom but H within 0.07 Å of its measured place, and every H within 0.21 Å. A measured place of H is often rough, above all where it was found with X-rays, which hardly see H and put it too near the atom that it is bonded to."], "notes_on_the_results": {"notes": ["DFT reaches this structure both by itself and after a learned potential has taken the relaxation's first steps. No distortion of lower symmetry was looked for, except any that an order of spins or orbitals brings, so the crystal may be unstable against one.", "The strongest bonds, judged by their lengths, form separate C₃₀H₂₈N₄ groups, and the shortest contact between those is H–H at 2.22 Å. Between atoms other than H it is C–N at 3.35 Å.", "No moments survive from a start with parallel spins.", "The band gap is indirect, from a point near k = (−0.07, 0.11, 0.46) to the zone-boundary point k = (0.5, 0, −0.5). The least direct gap lies at a point near k = (−0.37, 0.11, 0.62). Here k is in the reciprocal axes of the conventional cell."]}, "run_times": {"relaxation_and_ground_state": ["The learned potential PET-MAD, first guess at the structure, which DFT may not use (62 atoms): 37 s on 4 vCPUs (AMD EPYC).", "r²SCAN+rVV10 single point, 2 runs (62 atoms, spin-polarised): 6 s (18 k-points) and 9 s (24 k-points) on 16 vCPUs (AMD EPYC).", "r²SCAN+rVV10 relaxation, 4 runs (62 atoms): from 11 s (12 k-points, 12 steps) to 27 s (84 k-points, 2 steps) on 16 vCPUs, summing to 66 s.", "r²SCAN+rVV10 single point with band energies, 3 runs (62 atoms, 24 k-points): from 9 s (bands at 52 k-points) to 36 s (bands at 79 k-points) on 16 vCPUs, summing to 57 s.", "Together these used 39 vCPU-minutes."]}}